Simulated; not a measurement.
{"formula": "LaSeF", "space_group": "P-6m2", "property": "effective masses", "method": {"name": "r²SCAN without spin–orbit coupling or phonons, as the bare bands' conductivity masses, averaged over each edge's carriers at 300 K", "program": "The DFT code and BoltzTraP2 26.3.1", "known_error": "In our tests against HSE06 with spin–orbit coupling, r²SCAN's mean masses were 8% off for the electrons of 12 semiconductors and 13% off for the holes of nine, which were mostly too light."}, "notes": ["A carrier's mass is the harmonic mean over directions.", "The distance to the next band is the least at one k-point, among the states within 0.1 eV of the edge.", "Spin–orbit coupling splits a degenerate valence top, and can make the holes' density-of-states mass lighter.", "The remaining notes are on the crystal's structure and ground state.", "The gap in r²SCAN is typically 20 to 30% too narrow, by our tests."], "caution": "The crystal's structure or ground state is in some doubt; see the notes after the results.", "structure": {"cell": {"a": 4.199, "c": 4.206}, "sites": [["La", "1a", 0, 0, 0], ["Se", "1d", "1/3", "2/3", 0.5], ["F", "1e", "2/3", "1/3", 0]], "relaxed_in": "r²SCAN", "starting_structure": "a calculated one from the Alexandria database"}, "values": {"electron_mass_mₑ": 0.42, "electron_masses_by_direction_mₑ": {"in the ab plane": 0.44, "along c": 0.39}, "electron_density_of_states_mass_mₑ": 0.41, "effective_density_of_conduction_states_at_300_K_per_cm3": 6.6e+18, "conduction_bottom_at": "Γ", "distance_to_the_next_conduction_band_eV": 1.54, "hole_mass_mₑ": 1.2, "hole_masses_by_direction_mₑ": {"in the ab plane": 1.2, "along c": 1.3}, "hole_density_of_states_mass_mₑ": 1.9, "effective_density_of_valence_states_at_300_K_per_cm3": 6.6e+19, "valence_top_at": "Γ", "distance_to_the_next_valence_band_eV": 0.0}, "ground_state": {"method": "r²SCAN", "program": "dft", "energy_above_hull_meV_per_atom": 16, "magnetic_order": "none"}, "notes_on_the_results": {"notes": ["Two bands meet at the valence top, to within 5 meV.", "The remaining notes are on the crystal's structure and ground state.", "The crystal lies 16 meV per atom above another structure of this formula, one from the Materials Project in space group P6_3/mmc."]}, "run_times": {"this_property": ["r²SCAN single point with band energies, 6 runs (3 atoms, 6×6×6 k-mesh): from 6 s (bands at 23 k-points) to 10 s (bands at 320 k-points) on 4 vCPUs (AMD EPYC), summing to 51 s.", "BoltzTraP2, band interpolation and Boltzmann transport (3 atoms, 4 bands, 200 irreducible k-points): 28 s on 4 vCPUs (Intel Xeon).", "Together these used 5.3 vCPU-minutes."]}}